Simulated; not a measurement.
{"formula": "LaY2Co2", "space_group": "C2/c", "property": "electric field gradients and quadrupole couplings", "method": {"name": "r²SCAN", "program": "dft", "known_error": "In our tests on 74 crystals, none a known magnet or with a U, 83 quadrupole couplings lay typically 10% from the measured ones, but small ones can be far off, and in four salts with nearly degenerate d orbitals Fe's Mössbauer splittings were mostly 1.6 to 3 times too large."}, "notes": ["The gradients are for atoms at rest. Vzz is the tensor's principal value of largest size. A coupling is the size of eQVzz/h, for the isotope's tabulated quadrupole moment Q (Stone, IAEA, INDC(NDS)-0833, 2021).", "The gradients are those of the magnetic state, whose order, uneven filling of the orbitals or slight distortion can give a site a gradient or an asymmetry that the structure's symmetry forbids. Where it makes a site's atoms differ, the largest is given. An NQR line leaves out the hyperfine field of that order, which would split it.", "The remaining notes are on the crystal's structure and ground state.", "r²SCAN puts the magnetic metals Cr, Fe and Co too low in energy beside many of their compounds, so one that has been made can seem unstable, most of all where that element is among its competing phases.", "r²SCAN can give a metal moments that are too large, or that the real one lacks, and can choose the wrong order."], "caution": "Some of these results are doubtful; see the notes after them.", "values": {"sites": {"La": {"Vzz_1e21_V_per_m2": -5.15, "asymmetry": 0.08, "isotope": "139La", "quadrupole_coupling_size_MHz": 25.7, "highest_NQR_line_MHz": 5.5}, "Y": {"Vzz_1e21_V_per_m2": -5.4, "asymmetry": 0.3}, "Co": {"Vzz_1e21_V_per_m2": -3.51, "asymmetry": 0.82, "Vzz_axis": "at 79° to its shortest bond (to Co)", "isotope": "59Co", "quadrupole_coupling_size_MHz": 35.7, "highest_NQR_line_MHz": 7.09}}}, "structure": {"cell": {"a": 11.236, "b": 5.883, "c": 7.33, "beta": 100.43}, "sites": [["La", "4e", 0, 0.0864, 0.25], ["Y", "8f", 0.1625, 0.3889, 0.6529], ["Co", "8f", 0.1706, 0.1461, 0.0184]], "relaxed_in": "r²SCAN", "starting_structure": "a calculated one from the Alexandria database"}, "ground_state": {"method": "r²SCAN", "program": "dft", "energy_above_hull_meV_per_atom": 113, "magnetic_order": "antiferromagnetic"}, "notes_on_the_results": {"notes": ["By Löwdin's projections, Co's d orbitals hold 7.92 electrons, and dxy + dx²−y² − (dxz + dyz)/2 − dz² is −0.01, with z along the axis of Vzz. These counts move charge from anions to cations, so they compare only between sites with like neighbours, and to about 0.03 electron. A positive imbalance makes Vzz more positive, but uneven p orbitals, which aren't counted, often outweigh it.", "At La and Y, a coarser mesh of k-points may change the gradient by up to a quarter, or by 0.04 × 10²¹ V/m² where it is small.", "Where the asymmetry is near 1, Vzz's sign and axis say little."]}, "run_times": {"this_property": ["r²SCAN single point with electric field gradients, 2 runs (10 atoms, spin-polarised): 5.9 min (1,920 k-points) and 6.8 min (864 k-points) on 16 vCPUs (AMD EPYC).", "r²SCAN single point (10 atoms, 480 k-points, spin-polarised): 2.5 min on 16 vCPUs (AMD EPYC).", "Together these used 4.1 vCPU-hours."]}}